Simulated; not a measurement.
{"film": "amorphous InGaZnO₄ of low density (5.53 g/cm³)", "defect": "an oxygen vacancy", "method": "Plane-wave PAW DFT in VASP 6.6.1, with the potentials In_d, Ga_d_GW, Zn, O and H, at 450 eV, in a periodic amorphous cell of about 72 metal atoms, made self-consistent at the one k-point (¼, ¼, ¼). Each run begins with a rough one in PBEsol, which in a charged cell gives a BRMIX warning, as it starts from neutral atoms. Every run is a single point at a structure that r²SCAN relaxed in our DFT code, in a cell that a learned potential had quenched. A defect's structure is a minimum from a search about one site. It needn't be the lowest there, nor its charge the stable one. The cell has one defect for about 100 O, and a uniform background cancels any charge. Its O are matched to the perfect film's by the least movement, which also names any vacant site, and a distance from the defect is from the nearest of that site and its H. The O K edge is the absorption of X-rays by one O's 1s electron, in the dipole approximation, as the mean of three polarisations. The cell is made self-consistent, without spin, with a whole 1s electron or half of one taken from that O and from the cell, in the meta-GGA r²SCAN or LAK. With that density held, the empty levels are found at four special k-points. A line's energy is its level, plus the cost in total energy of the whole hole in the same functional, plus one constant for each method, which puts crystalline ZnO's highest peak at 537.6 eV, the median of seven published spectra, which span 1.1 eV. Lines are Gaussians, 1 eV wide at half height, and there are no vibrations or excitations of a second electron. Everything is for 528 to 548 eV. The edge is where the cross-section first reaches 0.25 Mb, the mean energy is weighted by it, and a peak is a maximum that stands out by 3% of the highest. An initial-state shift is the depth of r²SCAN's 1s level with no hole, less the mean in the perfect cell. For that, the levels of the half of the atoms that lie furthest from the defect are aligned with the perfect cell's. The O is the hydroxyl's, or at a vacancy the one within 4 Å whose level the vacancy changes most, up or down. It's compared with the O at the same site of the perfect film. A film's spectrum would be the mean over all its O. The initial-state shifts aren't corrected for the charged defect's periodic images or background. In, Ga and Zn count as bonded to O within 2.65, 2.35 and 2.5 Å, and to H within 2.45, 2.2 and 2.25, and H to O within 1.3.", "film's_making": "The film is modelled by 8 cubic, periodic and stoichiometric cells of 168 atoms, with no surface and no hydrogen of their own. A learned potential cooled each from a melt, at 10 K/ps from 1,900 to 700 K, in a swollen box that it then released, which left it less dense, with wider voids. r²SCAN relaxed the cells to zero pressure, though a cube keeps a shear stress of about 1 GPa, and aged them: it put a vacancy (neutral, and +2) or a proton at each O, or a hydride beside each metal atom, relaxed, undid that and relaxed again, and kept any form that was over 0.04 eV lower with no O–O or metal–metal bond. A wider search can still find lower ones. A sputtered or ALD film isn't made so, and its structure may differ.", "known_errors": "At three sites in r²SCAN with a whole hole, a 3×3×3 mesh in place of the four k-points changed the cross-section by 1% on average, and moved the edge and peaks by at most 0.1 eV, though a faint peak can come or go. No larger cell was tried, and no second code has repeated a spectrum.", "lab_check": "Six measured peaks of crystalline β-Ga₂O₃, In₂O₃ and Mg(OH)₂ were compared with our nearest ones. On the scale that we had fixed beforehand, from the highest peaks of ZnO and MgO, r²SCAN's with a whole hole were 1.0 eV off on average, or 30% of the peaks' spacing, which misses our bar of 15%. That matched different peaks of MgO, so after seeing the spectra we set the scale here on ZnO alone. On it the miss is 0.5 eV (15%) with a whole hole in either functional, which is no fresh test. Half a hole does as well on the oxides, but gives no separate first peak in the hydroxide. The heights weren't checked, and we found no measured spectrum of a film like these or of a defect.", "series": "O K edges: oxygen vacancies in amorphous InGaZnO₄ of low density (5.53 g/cm³)", "cell": {"name": "cell 3, site 93", "atoms_with_no_defect": "In24 Ga24 Zn24 O96", "side_Å": 13.13, "film's_density_g/cm³": 5.53}, "charge": "+2", "metals_about_the_vacant_site_in_the_perfect_film": "In3", "atoms_within_4_Å_of_the_defect_or_described_below,_by_their_numbers_in_this_cell,_xyz_in_Å": "the vacant site: 0.00 0.00 0.00; In 21: -0.91 1.75 1.27; In 7: 1.79 1.55 -0.32; O 138: -2.40 0.68 0.09; O 112: -0.12 2.51 -0.67; O 155: 1.22 2.02 1.67; O 154: 1.53 -2.13 -1.30; In 8: -2.29 -0.49 -1.85; O 162: 3.26 -0.10 -0.06; O 120: 2.16 0.99 -2.29; O 104: 1.98 -2.21 1.58; O 149: -0.69 -0.73 -3.29; O 135: -1.18 0.92 3.12; Ga 42: 2.89 -1.96 0.00; In 12: 1.47 -1.01 -3.08; Zn 62: -0.58 -0.80 3.54; Zn 58: -1.13 2.67 -2.41; In 20: 0.28 -3.51 1.55; O 81: -1.45 -3.55 0.45; O 128: -2.67 1.38 -2.62", "about_this_form": ["The perfect film here is a lower form of the cell, to which the search for this defect led.", "The film doesn't go back once this defect is undone, so its changes include a lasting rearrangement."], "O": "atom 155", "is": "the most changed O within 4 Å", "neighbours_(and_how_many_O_each_metal_has)": "Ga at 1.88 Å (4 O), In at 2.12 Å (5 O), In at 2.18 Å (5 O)", "from_the_defect_Å": 2.89, "in_the_perfect_film": "Ga at 1.83 Å (4 O), In at 2.19 Å (6 O), In at 2.21 Å (6 O)", "moved_from_there_Å": 0.03, "initial-state_shift_in_r²SCAN_eV": 0.05, "of_which_the_change_from_the_perfect_film_eV": 0.83, "absorption_in_the_perfect_film": {"cross-section_in_Mb_at_every_0.5_eV_from_528_eV": {"r²SCAN, whole hole": "0.00 0.00 0.00 0.00 0.02 0.07 0.14 0.27 0.44 0.66 0.94 1.14 0.99 0.76 0.64 0.55 0.55 0.58 0.61 0.64 0.68 0.77 0.78 0.71 0.58 0.48 0.46 0.44 0.41 0.39 0.36 0.33 0.31 0.33 0.33 0.29 0.27 0.29 0.34 0.38 0.39", "r²SCAN, half a hole": "0.00 0.00 0.00 0.02 0.06 0.11 0.19 0.28 0.38 0.51 0.76 1.06 1.15 1.01 0.79 0.68 0.66 0.66 0.70 0.76 0.84 0.92 0.96 0.89 0.75 0.68 0.64 0.59 0.54 0.49 0.43 0.39 0.39 0.40 0.35 0.31 0.32 0.35 0.38 0.40 0.41", "LAK, whole hole": "0.00 0.00 0.00 0.01 0.02 0.07 0.17 0.31 0.49 0.69 0.93 1.04 0.94 0.81 0.65 0.52 0.52 0.55 0.57 0.60 0.65 0.73 0.73 0.67 0.56 0.49 0.47 0.44 0.42 0.39 0.35 0.31 0.29 0.30 0.30 0.27 0.26 0.29 0.33 0.36 0.38"}, "peaks_in_eV_(and_Mb)": {"r²SCAN, whole hole": "533.5 (1.14), 538.8 (0.78)", "r²SCAN, half a hole": "533.9 (1.15), 539.0 (0.96)", "LAK, whole hole": "533.4 (1.04), 538.7 (0.74)"}, "edge_eV": {"r²SCAN, whole hole": 531.45, "r²SCAN, half a hole": 531.34, "LAK, whole hole": 531.31}, "mean_energy_eV": {"r²SCAN, whole hole": 538.22, "r²SCAN, half a hole": 538.44, "LAK, whole hole": 538.14}}, "absorption_with_the_defect": {"cross-section_in_Mb_at_every_0.5_eV_from_528_eV": {"r²SCAN, whole hole": "0.00 0.00 0.00 0.01 0.06 0.16 0.23 0.35 0.59 0.84 0.93 0.87 0.76 0.67 0.64 0.62 0.54 0.54 0.59 0.60 0.67 0.71 0.67 0.65 0.60 0.52 0.47 0.47 0.47 0.43 0.39 0.38 0.35 0.32 0.30 0.27 0.25 0.28 0.35 0.39 0.44", "r²SCAN, half a hole": "0.00 0.00 0.00 0.02 0.10 0.21 0.32 0.41 0.56 0.70 0.81 0.90 0.91 0.88 0.83 0.68 0.62 0.66 0.68 0.74 0.82 0.83 0.83 0.82 0.75 0.65 0.62 0.64 0.60 0.52 0.49 0.46 0.42 0.39 0.33 0.28 0.30 0.35 0.39 0.44 0.48", "LAK, whole hole": "0.00 0.00 0.00 0.02 0.09 0.17 0.23 0.40 0.67 0.86 0.87 0.76 0.70 0.67 0.68 0.61 0.50 0.53 0.58 0.59 0.65 0.67 0.64 0.61 0.55 0.49 0.48 0.48 0.47 0.44 0.39 0.37 0.33 0.30 0.28 0.26 0.26 0.29 0.34 0.38 0.43"}, "peaks_in_eV_(and_Mb)": {"r²SCAN, whole hole": "533.0 (0.93), 538.4 (0.71)", "r²SCAN, half a hole": "533.8 (0.92), 538.4 (0.84)", "LAK, whole hole": "532.7 (0.89), 538.3 (0.67)"}, "edge_eV": {"r²SCAN, whole hole": 531.12, "r²SCAN, half a hole": 530.66, "LAK, whole hole": 531.09}, "mean_energy_eV": {"r²SCAN, whole hole": 538.19, "r²SCAN, half a hole": 538.36, "LAK, whole hole": 538.12}}, "change_from_the_perfect_film_eV": {"edge": {"r²SCAN, whole hole": -0.33, "r²SCAN, half a hole": -0.68, "LAK, whole hole": -0.22}, "mean energy": {"r²SCAN, whole hole": -0.04, "r²SCAN, half a hole": -0.09, "LAK, whole hole": -0.02}}, "run_times": ["r²SCAN ground state, with core levels and field gradients, in VASP, 2 runs (167 to 168 atoms): 567 to 794 s each on 16 vCPUs (AMD EPYC, Intel Xeon).", "r²SCAN single point with a core hole, and its absorption at that density, in VASP, 2 runs (167 to 168 atoms): 2,142 to 2,991 s each on 16 vCPUs (AMD EPYC).", "r²SCAN single point with half a core hole, and its absorption at that density, in VASP, 2 runs (167 to 168 atoms): 2,129 to 2,844 s each on 16 vCPUs (AMD EPYC, Intel Xeon).", "LAK single point with a core hole, and its absorption at that density, in VASP, 2 runs (167 to 168 atoms): 2,595 to 2,884 s each on 16 vCPUs (AMD EPYC).", "LAK ground state, with core levels and field gradients, in VASP, 2 runs (167 to 168 atoms): 897 to 1,125 s each on 16 vCPUs (AMD EPYC)."]}